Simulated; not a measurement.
{"formula": "Co2Ni3Ir", "space_group": "Cmmm", "property": "optical response and colour of a metal", "method": {"name": "r²SCAN", "program": "dft", "known_error": "In our tests on 21 metals, its reflectance near 633 nm missed the measured one by 4 percentage points in the median, but by 19 to 28 in copper, TiN and AuAl₂, and in an earlier test by 38 in VN."}, "notes": ["The spectrum is that of independent particles, without local fields or spin–orbit coupling. The free electrons' damping isn't calculated, but taken as 0.1 eV. The transitions between bands are smeared by 0.1 eV, and their lifetimes, which would smooth peaks and dips, are left out.", "A reflectance is a flat surface's at normal incidence, and the colour is that of its mirror reflection in daylight. They and ε are means over polarisations. The film is free-standing and has that mean ε, and the sunlight is AM1.5G. The sphere is far smaller than the wavelength, and a value for a range is a mean over photon energy.", "These are the figures of the magnetic order that is given, and can change much with that order. The plasma energy and colour can be far off if the moments are false.", "The lowest plasmon is taken as the first energy at which ε₁ rises through zero with an ε₂ under 2, or under 5 if that zero is sharp.", "The remaining notes are on the crystal's structure and ground state.", "r²SCAN puts the magnetic metals Cr, Fe and Co too low in energy beside many of their compounds, so one that has been made can seem unstable, most of all where that element is among its competing phases.", "The magnetic orders were compared without spin–orbit coupling, which is strong on Ir, and can change which is lowest.", "r²SCAN can give a metal moments that are too large, or that the real one lacks, and can choose the wrong order."], "values": {"unscreened_plasma_energy_of_free_electrons_eV": 5.28, "least_unscreened_plasma_energy_over_polarisations_eV": 5.07, "polarisation_of_plasmon_and_onset": "none, as they are those of the mean ε", "lowest_plasmon_eV": null, "interband_onset_eV": null, "reflectance_percent": {"450 nm": 65, "550 nm": 65, "633 nm": 66, "650 nm": 67}, "permittivity_at_633_nm": {"ε1": -9.8, "ε2": 29}, "interband_ε2": {"0.5 eV": 86, "0.75 eV": 44, "1 eV": 46, "1.25 eV": 46, "1.5 eV": 40, "2 eV": 29, "3 eV": 17, "5 eV": 5.0}, "plasmonic_quality_−ε1/ε2_at_633_nm": 0.33, "colour_CIELAB": {"L*": 85, "a*": 1, "b*": 0, "C*": 1}, "sunlight_absorbed_by_an_opaque_piece_percent": 31, "daylight_through_a_10_nm_film_percent": 15, "width_of_hyperbolic_range_eV": 0.0, "absorption_of_a_small_sphere_in_water_um2_per_um3": {"400 to 700 nm": 11, "700 to 1350 nm": 3.3}, "mean_interband_ε2_from_800_to_2500_nm": 48}, "structure": {"cell": {"a": 3.577, "b": 10.409, "c": 3.678}, "sites": [["Co", "4i", 0, 0.3299, 0], ["Ni", "2c", 0.5, 0, 0.5], ["Ni", "4j", 0, 0.1695, 0.5], ["Ir", "2a", 0, 0, 0]], "relaxed_in": "r²SCAN", "starting_structure": "a calculated one from the Alexandria database"}, "ground_state": {"method": "r²SCAN", "program": "dft", "energy_above_hull_meV_per_atom": 15, "magnetic_order": "ferromagnetic"}, "notes_on_the_results": {"notes": ["The free electrons' plasma energy is 5.28 eV (5.6 along a, 5.1 along b and 5.1 along c). The mean ε₁ first rises through zero at 10.19 eV, but with an ε₂ of 2.7 that is too damped to count as a plasmon. With such a loss a zero counts only if its width is under a fifth of its energy, and this one's width is more than that energy. The mean ε has no plasmon up to 24 eV.", "Up to 8 eV, the mean ε₂ of the transitions between bands has a local peak of 4.9 at 7.0 eV. It is already over 1 at 0.3 eV, the lowest energy that is looked at, so no onset is given.", "At 633 nm, depending on the polarisation, it reflects 67% along a, 64% along b and 68% along c, a contrast of 4 points.", "The absorption of a small sphere of it in water has no strong, clear peak between 0.5 and 5 eV, but rises to 106 μm² per μm³ by 5 eV. The sphere's plasmon needs ε₁ near −3.5 and a small ε₂.", "From 6.81 eV to 7.09 eV, ε₁ is negative for one polarisation and positive for another. But to count as hyperbolic it has to be larger in size than ε₂ in both, and no such range is 0.05 eV wide. Within that stretch it comes nearest at 6.96 eV, where ε is −1.0 + 5.4i along a, −1.1 + 5.2i along b and 0.29 + 4.3i along c."]}, "run_times": {"this_property": ["r²SCAN single point with independent-particle optics (6 atoms, 1,344 k-points, 672-point k-mesh for the optics, 111 bands, k·p interpolation between the k-points, spin-polarised): 4.6 min on 4 vCPUs (Intel Xeon)."]}}